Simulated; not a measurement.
{"material": "amorphous Sc₀.₉Hf₀.₁O₁.₅₅ on Si", "family": "amorphous insulators on silicon, germanium and other cubic channels", "design": {"channel": "Si", "host": "Sc", "guest": "Hf", "share": 0.1, "nitrogen": 0}, "what": "one cell of amorphous Sc₀.₉Hf₀.₁O₁.₅₅", "formula": "Hf4Sc36O62", "method": "Quenched from the melt with the learned potential PET-MAD, which also gave the vibrations, and relaxed with its cell in r²SCAN (our DFT code). The gap with vibrations is from one snapshot, so its difference from the gap at rest is noisy. A gap is at Γ. It passes over one filled level for every 20 anions, and up to as many empty ones that are spread over fewer than ten atoms. Our DFT code is version 0.2.0, and VASP is version 6.6.1, in our patched build r10. PET-MAD gives forces in two ways, as the gradient of its energy and by a quicker direct prediction, which needn't agree with it. This cell was quenched with the gradient, and the glasses in the method's own check against measurements with the direct forces. The optical permittivity is from r²SCAN in VASP.", "check_against_measurements": {"summary": "This method failed its check, against internal photoemission from one group on 12 channels and photoemission from seven groups on silicon. Between channels, a change in the insulator's conduction edge over the channel's valence edge was 0.68 eV off (root mean square), where 0.5 was allowed and predicting no change gives 0.70. A change of insulator was 0.69 eV off for electrons, against 0.64, and 0.87 for holes, against 0.92. Without silica, both were about twice as far off as predicting no change. Against internal photoemission, the conduction edges of insulators other than silica lay 0.5 eV too low on silicon, on average, and 0.5 eV too high on germanium. Barriers for holes were 0.7 eV too high on average, and Al₂O₃'s and HfO₂'s on silicon 0.9 to 2.3 eV too high. Nine of the alloy channels weren't compared, SiGe among them. The channel's gap, which the barrier for electrons subtracts, is unchecked, as are the density, the permittivity and the bonds.", "properties": {}}, "caveats": ["By our own rule, a cell is partly crystallised if its cations' strongest Bragg peak is over half a perfect crystal's. Glassy ones have 0.15 to 0.4 of it, and some lie between.", "The hybrid's gaps of these glasses can miss those of real films by about 2 eV either way. Silica's is 9.9 eV against a measured 8.9 (Afanas'ev and Stesmans, 2000)."], "quench_ps": 13.8, "partly_crystallised": false, "density_g_cm3": 4.433, "optical_permittivity_zz": 4.282, "gap_ev": {"r2scan": 4.159, "hse06": 5.326, "dielectric_dependent_pbe0": 5.922, "dielectric_dependent_pbe0_with_vibrations": 5.534}, "cations": {"Hf": {"anions_around": 6.0, "median_bond_angstrom": 2.075}, "Sc": {"anions_around": 6.028, "median_bond_angstrom": 2.117}}, "largest_force_left_ev_angstrom": 0.019, "structure_from_learned_potential": {"lattice_angstrom": [[10.772, 0.0, 0.0], [0.0, 10.772, 0.0], [0.0, 0.0, 10.772]], "sites_fractional": [["Hf", 0.142, 0.5613, 0.9214], ["Sc", 0.308, 0.2918, 0.0043], ["O", 0.8845, 0.8529, 0.4359], ["Sc", 0.6199, 0.5604, 0.0103], ["Sc", 0.848, 0.0028, 0.5581], ["O", 0.4885, 0.6258, 0.4104], ["O", 0.0241, 0.716, 0.6178], ["Sc", 0.3405, 0.4907, 0.4692], ["O", 0.7606, 0.6236, 0.1535], ["O", 0.6666, 0.3705, 0.621], ["Hf", 0.8918, 0.6997, 0.0374], ["O", 0.5586, 0.2162, 0.8937], ["O", 0.2509, 0.1291, 0.3987], ["Sc", 0.7576, 0.494, 0.7422], ["Sc", 0.374, 0.0754, 0.5626], ["Sc", 0.9952, 0.8521, 0.7832], ["Sc", 0.3799, 0.8367, 0.805], ["Sc", 0.2902, 0.9565, 0.3206], ["O", 0.4907, 0.3615, 0.4109], ["O", 0.8962, 0.1598, 0.9636], ["Sc", 0.6885, 0.7985, 0.8193], ["O", 0.3776, 0.023, 0.7674], ["O", 0.0023, 0.5206, 0.3214], ["O", 0.1949, 0.3767, 0.5344], ["O", 0.2267, 0.4558, 0.0511], ["Sc", 0.1099, 0.4029, 0.1935], ["O", 0.4449, 0.4745, 0.6235], ["O", 0.9704, 0.0977, 0.4205], ["Hf", 0.826, 0.4738, 0.2636], ["O", 0.1117, 0.4919, 0.7574], ["Sc", 0.1023, 0.2007, 0.5073], ["Sc", 0.4249, 0.5728, 0.7863], ["O", 0.7489, 0.1025, 0.6918], ["Sc", 0.1909, 0.3205, 0.7303], ["Sc", 0.1129, 0.6774, 0.3064], ["O", 0.2942, 0.6532, 0.8952], ["O", 0.4205, 0.2092, 0.1365], ["O", 0.1961, 0.6157, 0.4726], ["O", 0.9346, 0.3168, 0.1998], ["Sc", 0.6338, 0.7166, 0.2832], ["Sc", 0.6196, 0.2298, 0.4888], ["O", 0.1692, 0.2105, 0.8921], ["O", 0.0524, 0.7232, 0.9314], ["O", 0.3698, 0.708, 0.6603], ["Sc", 0.0627, 0.1051, 0.0635], ["O", 0.7469, 0.3427, 0.3676], ["O", 0.7259, 0.4, 0.0918], ["O", 0.1454, 0.8448, 0.3918], ["O", 0.5316, 0.7178, 0.8954], ["O", 0.0094, 0.2794, 0.6495], ["Sc", 0.1796, 0.8387, 0.0496], ["O", 0.3569, 0.8988, 0.5011], ["Sc", 0.5833, 0.2677, 0.0698], ["Sc", 0.8795, 0.3467, 0.0066], ["O", 0.6803, 0.875, 0.1669], ["O", 0.4426, 0.9198, 0.2262], ["Sc", 0.5736, 0.0603, 0.7799], ["O", 0.1576, 0.9726, 0.1821], ["O", 0.1715, 0.2393, 0.141], ["Sc", 0.9965, 0.9311, 0.3042], ["O", 0.7774, 0.6284, 0.8936], ["O", 0.8473, 0.8568, 0.9418], ["O", 0.6622, 0.6513, 0.6256], ["O", 0.7296, 0.0888, 0.425], ["O", 0.2829, 0.4348, 0.2875], ["O", 0.2297, 0.6844, 0.1669], ["O", 0.0892, 0.9678, 0.9399], ["Sc", 0.3716, 0.2497, 0.3081], ["Sc", 0.5178, 0.333, 0.7449], ["Sc", 0.3664, 0.5518, 0.1572], ["Sc", 0.611, 0.502, 0.4953], ["O", 0.7479, 0.6017, 0.3913], ["O", 0.5889, 0.4814, 0.8374], ["O", 0.4786, 0.4357, 0.0627], ["O", 0.6236, 0.8464, 0.4173], ["O", 0.5099, 0.1787, 0.6363], ["O", 0.2221, 0.1517, 0.6415], ["O", 0.9938, 0.0251, 0.7017], ["O", 0.8226, 0.84, 0.6823], ["O", 0.5587, 0.8819, 0.7009], ["Sc", 0.6004, 0.9969, 0.3041], ["Sc", 0.507, 0.8499, 0.0615], ["Hf", 0.8363, 0.7084, 0.5468], ["Sc", 0.5118, 0.7767, 0.5477], ["O", 0.9856, 0.5107, 0.0446], ["O", 0.8461, 0.3622, 0.831], ["O", 0.344, 0.382, 0.8272], ["O", 0.1891, 0.8623, 0.7384], ["O", 0.8775, 0.5302, 0.5969], ["O", 0.4852, 0.1166, 0.3985], ["Sc", 0.8352, 0.1776, 0.2935], ["Sc", 0.8951, 0.1877, 0.7679], ["O", 0.3426, 0.887, 0.9839], ["O", 0.5153, 0.6707, 0.1396], ["Sc", 0.1899, 0.0439, 0.7949], ["Sc", 0.2069, 0.7806, 0.5687], ["Sc", 0.7711, 0.0016, 0.0514], ["Sc", 0.0591, 0.5168, 0.5786], ["O", 0.9893, 0.7718, 0.1858], ["O", 0.6222, 0.9545, 0.9333], ["O", 0.6839, 0.1345, 0.17], ["O", 0.9149, 0.042, 0.1776]]}, "structure_after_r2scan": {"lattice_angstrom": [[10.853, -0.231, -0.073], [-0.231, 10.949, 0.114], [-0.073, 0.114, 10.485]], "sites_fractional": [["Hf", 0.1281, 0.5636, 0.9119], ["Sc", 0.3077, 0.304, 0.0169], ["O", 0.8754, 0.848, 0.4253], ["Sc", 0.6179, 0.5611, 0.0139], ["Sc", 0.8352, 1.0, 0.5505], ["O", 0.4884, 0.6314, 0.4143], ["O", 0.022, 0.7468, 0.6276], ["Sc", 0.3358, 0.4935, 0.4659], ["O", 0.7592, 0.6278, 0.1522], ["O", 0.6668, 0.3763, 0.6179], ["Hf", 0.8925, 0.6998, 0.0308], ["O", 0.5766, 0.2159, 0.8942], ["O", 0.2441, 0.1132, 0.4159], ["Sc", 0.7585, 0.4984, 0.7426], ["Sc", 0.3751, 0.072, 0.5685], ["Sc", 0.0039, 0.8703, 0.7731], ["Sc", 0.3921, 0.8345, 0.7993], ["Sc", 0.2895, 0.9547, 0.3244], ["O", 0.4852, 0.3643, 0.4083], ["O", 0.9049, 0.167, 0.9583], ["Sc", 0.6897, 0.7969, 0.8156], ["O", 0.402, 0.0192, 0.7673], ["O", 0.0001, 0.5119, 0.3324], ["O", 0.2089, 0.358, 0.5257], ["O", 0.2007, 0.4491, 0.0443], ["Sc", 0.1092, 0.3979, 0.2049], ["O", 0.4446, 0.4755, 0.6256], ["O", 0.9627, 0.0895, 0.4144], ["Hf", 0.8231, 0.4743, 0.2636], ["O", 0.1303, 0.4884, 0.7453], ["Sc", 0.0958, 0.1584, 0.532], ["Sc", 0.4225, 0.5646, 0.7939], ["O", 0.7542, 0.1034, 0.6915], ["Sc", 0.2055, 0.3162, 0.7291], ["Sc", 0.1108, 0.6751, 0.3104], ["O", 0.2985, 0.631, 0.923], ["O", 0.4181, 0.2135, 0.142], ["O", 0.1861, 0.6061, 0.4825], ["O", 0.9315, 0.3184, 0.1957], ["Sc", 0.6386, 0.7196, 0.2851], ["Sc", 0.6145, 0.2374, 0.4777], ["O", 0.1799, 0.2047, 0.9087], ["O", 0.0538, 0.7285, 0.9221], ["O", 0.3647, 0.7019, 0.6677], ["Sc", 0.0668, 0.11, 0.0634], ["O", 0.7461, 0.337, 0.3603], ["O", 0.7214, 0.4044, 0.0902], ["O", 0.1434, 0.8391, 0.3947], ["O", 0.5279, 0.715, 0.8931], ["O", 0.0155, 0.2888, 0.6363], ["Sc", 0.1706, 0.8408, 0.053], ["O", 0.3599, 0.8949, 0.505], ["Sc", 0.5818, 0.2671, 0.0738], ["Sc", 0.8731, 0.3479, 0.0043], ["O", 0.6723, 0.879, 0.1686], ["O", 0.4358, 0.9215, 0.2212], ["Sc", 0.5872, 0.0633, 0.778], ["O", 0.1567, 0.9765, 0.1821], ["O", 0.1769, 0.2392, 0.1705], ["Sc", 0.9961, 0.928, 0.3018], ["O", 0.7735, 0.6317, 0.89], ["O", 0.8445, 0.8583, 0.944], ["O", 0.6696, 0.6516, 0.6293], ["O", 0.721, 0.0933, 0.4232], ["O", 0.2828, 0.4495, 0.2793], ["O", 0.2281, 0.6942, 0.1716], ["O", 0.0864, 0.9717, 0.9374], ["Sc", 0.3541, 0.2505, 0.3141], ["Sc", 0.5224, 0.3318, 0.7449], ["Sc", 0.3526, 0.5656, 0.1293], ["Sc", 0.6014, 0.5081, 0.4989], ["O", 0.7475, 0.5964, 0.393], ["O", 0.5898, 0.4813, 0.8389], ["O", 0.467, 0.4395, 0.058], ["O", 0.6211, 0.8509, 0.4159], ["O", 0.5151, 0.1811, 0.6333], ["O", 0.2332, 0.1455, 0.6662], ["O", 0.992, 0.0412, 0.6704], ["O", 0.8223, 0.8472, 0.6806], ["O", 0.5643, 0.8798, 0.6954], ["Sc", 0.5929, 0.0001, 0.3022], ["Sc", 0.5024, 0.8491, 0.0624], ["Hf", 0.8439, 0.7109, 0.5523], ["Sc", 0.5076, 0.7768, 0.5439], ["O", 0.9729, 0.5184, 0.0368], ["O", 0.8535, 0.3656, 0.8216], ["O", 0.3541, 0.3708, 0.8305], ["O", 0.2001, 0.8778, 0.7368], ["O", 0.8917, 0.5392, 0.6062], ["O", 0.4761, 0.1187, 0.3916], ["Sc", 0.836, 0.1745, 0.2895], ["Sc", 0.8993, 0.194, 0.762], ["O", 0.3334, 0.8914, 0.9735], ["O", 0.5137, 0.6722, 0.141], ["Sc", 0.2322, 0.0399, 0.8304], ["Sc", 0.2029, 0.7746, 0.5764], ["Sc", 0.7695, 0.9988, 0.0488], ["Sc", 0.0536, 0.4734, 0.5615], ["O", 0.9937, 0.7709, 0.183], ["O", 0.6198, 0.9498, 0.9316], ["O", 0.6851, 0.1333, 0.1628], ["O", 0.9144, 0.0406, 0.1732]]}, "run_times": ["r²SCAN and HSE06 on the channel's crystal in our DFT code (8 atoms): 26 s on 16 vCPUs (Intel Xeon).", "melt and quench of the insulator on the channel with PET-MAD, 10 runs (224 atoms): 501 to 1,150 s each on 16 vCPUs (AMD EPYC, Intel Xeon).", "r²SCAN relaxation of the stack in our DFT code, 10 runs (224 atoms): 119 to 291 s each on 16 vCPUs (AMD EPYC, Intel Xeon).", "melt, quench and vibrations of the glass with PET-MAD, on its energy's gradient, 6 runs (102 atoms): 3,216 to 3,422 s each on 4 vCPUs (AMD EPYC).", "r²SCAN relaxation of the glass in our DFT code, 6 runs (102 atoms): 99 to 364 s each on 16 vCPUs (AMD EPYC, Intel Xeon).", "levels of the glass in our DFT code, once with HSE06 and twice with dielectric-dependent PBE0, 6 runs (102 atoms): 212 to 529 s each on 16 vCPUs (AMD EPYC, Intel Xeon)."]}